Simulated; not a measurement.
{"formula": "RbPbTaS4", "space_group": "P2_1/m", "property": "relaxed structure and formation energy", "method": {"name": "r²SCAN+rVV10", "program": "dft"}, "notes": ["A learned potential took the relaxation's first steps, and DFT finished it. No distortion of lower symmetry was looked for, except any that an order of spins or orbitals brings, so the crystal may be unstable against one.", "The values with spin–orbit coupling rest on a further run, with no atom moved. All the others leave it out. In our tests on four compounds of Pb, formation energies lay 0.12 eV per atom below measured enthalpies on average without the coupling, and 0.03 below with it.", "The hull is built from a list of measured and predicted phases of these elements, in the same method. Most of those were relaxed by a learned potential and then loosely by DFT, which in a few left the potential's cell as it was.", "In our tests the cohesive energies of 22 transition metals missed by 0.4 eV per atom on average, and a compound carries its elements' errors in proportion.", "Without spin–orbit coupling, which lowers free atoms of Tl, Pb, Bi and Po, the cohesive energy is too high.", "A label such as S1 counts that element's sites, in the structure's order.", "The formation energy is relative to bcc Rb, fcc Pb, bcc Ta and orthorhombic S₈.", "Our list of phases has no other structure of this formula, so none was compared.", "The gap in r²SCAN+rVV10 is typically 20 to 30% too narrow, by our tests.", "With spin–orbit coupling a gap in r²SCAN+rVV10 is usually too narrow, so it needn't be nearer the real one than the gap without."], "structure": {"cell": {"a": 6.952, "b": 6.959, "c": 8.859, "beta": 107.42}, "sites": [["Rb", "2e", 0.228, 0.25, 0.4364], ["Pb", "2e", 0.2593, 0.25, 0.9472], ["Ta", "2e", 0.7138, 0.25, 0.8178], ["S", "2e", 0.9084, 0.25, 0.6528], ["S", "2e", 0.9149, 0.25, 0.0721], ["S", "4f", 0.4984, 0.0059, 0.2235]], "relaxed_in": "r²SCAN+rVV10", "before_relaxation": {"source": "a calculated one from the Alexandria database", "space_group": "P2_1/m", "cell": {"a": 7.077, "b": 7.169, "c": 9.062, "beta": 106.88}, "sites": [["Rb", "2e", 0.2312, 0.25, 0.437], ["Pb", "2e", 0.2638, 0.25, 0.9502], ["Ta", "2e", 0.7246, 0.25, 0.8246], ["S", "2e", 0.9178, 0.25, 0.6619], ["S", "2e", 0.9245, 0.25, 0.0719], ["S", "4f", 0.4847, 0.0009, 0.215]]}}, "values": {"formation_energy_eV_per_atom": -1.124, "energy_above_hull_meV_per_atom": 18, "cohesive_energy_eV_per_atom": 4.64, "band_gap_eV": 2.77, "gap_is_direct": false, "least_direct_gap_eV": 2.91, "density_g_per_cm3": 4.89, "volume_Å3_per_atom": 29.21, "magnetic_order": "none", "formation_energy_with_spin_orbit_eV_per_atom": -1.084, "band_gap_with_spin_orbit_eV": 2.54, "least_direct_gap_with_spin_orbit_eV": 2.61, "dimensions_of_bonding": 3, "is_polar": false, "nearest_neighbours_Å": {"Ta–S": 2.27, "Pb–S": 2.92, "Rb–S": 3.31}, "neighbours": {"Rb": "8 S at 3.31 to 3.63 Å", "Pb": "6 S at 2.92 to 3.13 Å [distorted PbS₆ trigonal prism; 2 more S at 3.67 Å]", "Ta": "4 S at 2.27 Å [TaS₄ tetrahedron, angles 103 to 112°]", "S1": "1 Ta at 2.27 Å, 1 Pb at 2.99 Å and 3 Rb (1 at 3.34 and 2 at 3.63 Å)", "S2": "1 Ta at 2.27 Å, 1 Pb at 2.92 Å (Ta–S–Pb 87°) and 1 Rb at 3.31 Å", "S3": "1 Ta at 2.27 Å, 2 Pb at 3.03 and 3.13 Å and 2 Rb at 3.48 and 3.53 Å"}, "shortest_distances_of_other_pairs_Å": {"Pb–Ta": 3.62, "Rb–Ta": 4.0}, "lowest_mixture_of_other_formulas": [{"formula": "RbTaS3", "space_group": "Pnma", "share_of_atoms": 0.714, "formation_energy_eV_per_atom": -1.33, "structure_is_by_analogy": true}, {"formula": "PbS", "space_group": "Fm-3m", "share_of_atoms": 0.286, "formation_energy_eV_per_atom": -0.671, "structure_is_from": "the Materials Project"}], "energy_above_that_mixture_meV_per_atom": 18}, "notes_on_the_results": {"notes": ["Through its 6 S, Pb shares edges with 2 Pb and 2 Ta, and corners with 2 Ta. Through its 4 S, Ta shares edges with 2 Pb, and corners with 2 Pb. That count leaves out Rb.", "No moments survive from a start with parallel spins.", "The band gap is indirect, from a point near k = (0.5, 0.38, −0.01) to a point near k = (0.5, 0.14, −0.47). The least direct gap lies at a point near k = (0.52, 0.27, −0.12). Here k is in the reciprocal axes of the conventional cell."], "on_the_method": {"known_error": "On compounds with a large volume per atom in our tests, it missed measured formation enthalpies by 0.06 eV per atom and volumes by 1.7% on average. Its competing phases and elements may have used any of our builds. Put on one zero, their energies agreed within 0.13 meV per atom in nine of ten, but about one magnetic run in fifty ended in another state."}}, "run_times": {"relaxation_and_ground_state": ["The learned potential PET-MAD, first guess at the structure, which DFT may not use (14 atoms): 10 s on 4 vCPUs (AMD EPYC).", "r²SCAN+rVV10 single point, 2 runs (14 atoms): 6 s (3×3×3 k-mesh) and 27 s (24 k-points, spin-polarised) on 4 vCPUs.", "r²SCAN+rVV10 single point (14 atoms, 96 k-points): 7 s on 16 vCPUs (AMD EPYC).", "r²SCAN+rVV10 relaxation (14 atoms, 24 k-points, 7 steps): 21 s on 16 vCPUs (Intel Xeon).", "r²SCAN+rVV10 single point with band energies, 3 runs (14 atoms, 24 k-points): from 10 s (bands at 66 k-points) to 14 s (bands at 76 k-points) on 16 vCPUs (Intel Xeon), summing to 35 s.", "r²SCAN+rVV10+SOC single point with band energies, 2 runs (14 atoms, 3×3×3 k-mesh): 13 s (with a search for the band edges over many further k-points) and 51 s (bands at 17 k-points) on 16 vCPUs.", "Together these used 37 vCPU-minutes."]}}